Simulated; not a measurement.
{"property": "core-level binding energies and their shifts (XPS)", "surface": "bare MgO(100)", "species": "HCOOH (formic acid), after a reaction on the surface. It is split into CHO2 (bonded to the surface's Mg) and H (bonded to the surface's O). Within the adsorbate 1 O–H bond opened.", "structure_from": "r²SCAN+rVV10 in our DFT code relaxed it, after a search with a learned potential. That search was for the whole adsorbate and met this product on the way, so other products may lie lower, and the barrier to it wasn't calculated. In that functional it lies at -1.65 eV from the clean slab and the free adsorbate.", "series": ["Core levels of the products of the adsorption of HCOOH on bare oxides, changing the oxide"], "slab": "The slab was cut from the bulk crystal, with 3 planes, of which the lowest is held. Its back is bare and relaxed. Here its cell has 48 Mg, 50 O, C and 2 H in all, on 1.41 nm², which makes 0.71 of the added species per nm².", "definition": "A binding energy is the energy that takes one electron out of that atom's core shell, with the other electrons relaxed and the nuclei held, as in the main line of an X-ray photoelectron spectrum (XPS). It counts from the clean face's vacuum level, with the substrate's own lines held where they are on the clean face, as spectra are aligned in practice. A measured spectrum counts from the sample's Fermi level, and so lies several eV lower, so it's the distances between the lines here, the substrate's included, that compare with one. A shift is this line less the other, so that a positive one is a higher binding energy. Its initial-state part is the change in the depth of the shell's Kohn–Sham level without a hole, and its final-state part is the rest, which is negative where the hole is better screened. Satellites, multiplets and vibrations are left out.", "method": "Plane-wave PAW DFT in VASP 6.6.1, in r²SCAN, HSE06 and PBEsol, all on that one structure, with a cutoff of 450 eV, real-space projectors, Gaussian smearing of 0.05 eV, the Γ point, and the Coulomb kernel cut off across the vacuum. The PAW files are Mg_GW, O, C and H. Each energy is the difference of two self-consistent total energies, with and without the hole (ΔSCF). The hole is spherical and has no spin, and the rest of the core is frozen. The runs have no spin. The electron leaves the slab. Our own classical correction turns the thin slab, with a hole in every cell, into a thick solid with one hole. It treats the hole as a charge in a layered dielectric (after Komsa and Pasquarello, Phys. Rev. Lett. 110, 095505, 2013), whose permittivity is the slab's own answer to a field in r²SCAN. With a hole the bands' fillings are held, with few or no empty bands, so VASP's warnings of too few bands and of their order are expected. The energy is minimised until a step gains under 3 meV, or for at most 16 steps (twice, if those still gain over 30), in PBEsol from the ground state's orbitals, and then in each other functional from the last one's. That aims at the state which grows out of the ground state, though where the hole pulls an empty level down, electrons can drift into it. Charges are Bader's, from critic2, and count the hole's own. They're only a rough guide to a shift, since a hole makes its atom's basin swell, and the border between two atoms of one element moves easily. So a species' gain of Bader electrons overstates what the hole draws from the slab, most of all where its atom is bonded to the surface. A bond here is a distance within about 0.4 Å of the sum of two covalent radii.", "scale": "The calculation gives only differences, so each functional is made to match one measured line of each element, which no shift depends on: O 1s at 539.9 eV in H2O gas (as given by Ozaki et al., 2016); C 1s at 290.84 eV in CH4 gas (as given by Wang and Chong, 2025); Mg 2p3/2 at 49.5 eV from the Fermi level in magnesium (as given by the X-Ray Data Booklet), with HSE06 made to match r²SCAN on MgCp2 gas instead. ", "known_errors": "Our lab check was on OH, water and small molecules on oxides, half of them on TiO₂. r²SCAN missed 14 measured shifts between two lines of one element in one sample by 0.30 eV on average, or 11% of their mean size (HSE06 by 0.31 eV and PBEsol by 0.29 eV), and by 1.1 at most, and had the right sign in 14 of the 14 of 0.2 eV or more. It missed 4 distances between lines of unlike elements by 0.34 eV on average, or 0.16% (HSE06 by 0.26 eV and PBEsol by 0.53 eV), and by 0.5 at most. That met our own marks. The scale of Mg is set in a metallic crystal, and carries over to other materials less well. On such scales r²SCAN's binding energies of gases were off from measurements by -0.1 to +0.1 eV for Sn, -1.2 to -0.3 eV for Ti, -1.1 to -0.3 eV for Cr, +0.3 to +0.4 eV for Fe and +0.2 to +0.9 eV for Co (at most 0.3%), and no other element was tested. A distance between such a line and another element's has that error too, and shifts between like compounds should be surer. On the molecules by which we chose the PAW files, r²SCAN's shifts differed on average from those of all-electron PySCF, whose whole core relaxes, by 0.03 eV for O (2%; 8 molecules; 0.05 eV in the final-state part alone), 0.05 eV for C (1%; 10 molecules; 0.03 eV in the final-state part alone) and 0.29 eV for Mg (12%; 4 molecules; 0.07 eV in the final-state part alone). In tests on a few insulators and semiconductors, a line moved by 0.03 eV on average and 0.16 at most with the holes twice as far apart, at the same coverage (21 holes, in PBEsol); by 0.03 eV on average and 0.10 at most with a thicker slab (9 holes, in PBEsol); by 0.01 eV on average and 0.08 at most with a finer k-mesh (15 holes, in PBEsol); by 0.03 eV on average and 0.13 at most with a cutoff of 600 eV and exact projectors (9 holes, in r²SCAN). Between our thin slabs of one compound, the distance of the substrate's own lines from each other varies by up to about 0.4 eV (0.7 in SrTiO₃). No shift of a surface species from a free molecule was checked against measurements, and such a one also has the error of the face's vacuum level. The lines are for this coverage, and include the field of the species in the other cells. In three PBEsol tests outside metals, a quarter of the coverage moved a line by 0.14 to 0.37 eV, or 14 to 27% of the species' change to the vacuum level. A line also depends on its structure: bonds 0.02 Å shorter moved one molecule's Hf 4f by 0.22 eV.", "substrate": {"about": "Its own lines are of a hole on one atom near the clean slab's middle, which is only 2 Å under its outermost atoms, moved by their initial-state shifts to the mean of that element's atoms there.", "binding_energy_eV": {"Mg 2p3/2": {"r²SCAN": 53.14, "HSE06": 53.14, "PBEsol": 53.01}, "O 1s": {"r²SCAN": 533.87, "HSE06": 533.69, "PBEsol": 534.04}}, "electronic_permittivity_in_the_slab's_middle_in_r²SCAN": 3.1, "change_of_the_vacuum_level_from_the_clean_face's_in_r²SCAN_eV": 0.31}, "lines": [{"line": "O 1s", "atom": "O1", "which_is": "O in CHO2, bonded to C, and to Mg of the surface", "atoms_like_it_with_itself": 2, "bond_lengths_ang": {"C": [1.25], "surface Mg": [2.08]}, "hydrogen_bonds": ["accepted from O, 2.24 Å from the H"], "height_over_the_clean_face's_outermost_heavy_atom_ang": 2.2, "binding_energy_eV": {"r²SCAN": 536.34, "HSE06": 536.24, "PBEsol": 536.43}, "shifts": [{"from": "the substrate's own line", "eV": {"r²SCAN": 2.47, "HSE06": 2.55, "PBEsol": 2.39}, "initial-state_part_in_r²SCAN_eV": 1.6, "final-state_part_in_r²SCAN_eV": 0.87}, {"from": "free HCOOH's O bonded to C", "eV": {"r²SCAN": -2.54, "HSE06": -2.63, "PBEsol": -2.53}, "initial-state_part_in_r²SCAN_eV": -1.07, "final-state_part_in_r²SCAN_eV": -1.47}], "in_r²SCAN": {"bader_charge_without_and_with_the_hole_e": [-1.3, -0.72], "species'_gain_of_bader_electrons_with_the_hole": 0.11, "range_of_the_like_atoms'_initial-state_shifts_from_this_one_eV": [0.0, 0.07], "correction_for_the_hole's_images_already_included_eV": 2.19}}, {"line": "C 1s", "atom": "C2", "which_is": "C in CHO2, bonded to H and 2 O", "atoms_like_it_with_itself": 1, "bond_lengths_ang": {"H": [1.1], "O": [1.25, 1.27]}, "height_over_the_clean_face's_outermost_heavy_atom_ang": 2.7, "doubt": "Its energy was slow to settle, probably as electrons drifted into a level that the hole pulls down. So every functional's value may include some or all of that transfer, and a measured line may be split, or lie higher. ", "binding_energy_eV": {"r²SCAN": 292.79, "HSE06": 293.1, "PBEsol": 292.7}, "shifts": [{"from": "free HCOOH's C bonded to H and 2 O", "eV": {"r²SCAN": -2.93, "HSE06": -2.81, "PBEsol": -2.89}, "initial-state_part_in_r²SCAN_eV": -1.14, "final-state_part_in_r²SCAN_eV": -1.79}], "in_r²SCAN": {"bader_charge_without_and_with_the_hole_e": [1.69, 0.47], "species'_gain_of_bader_electrons_with_the_hole": 0.3, "correction_for_the_hole's_images_already_included_eV": 2.15}}, {"line": "Mg 2p3/2", "atom": "Mg3", "which_is": "surface Mg bonded to 5 O, and to O of the species", "atoms_like_it_with_itself": 2, "bond_lengths_ang": {"O": [2.02, 2.12, 2.14, 2.23, 2.3], "species O": [2.08]}, "height_over_the_clean_face's_outermost_heavy_atom_ang": 0.1, "binding_energy_eV": {"r²SCAN": 53.84, "HSE06": 53.89, "PBEsol": 53.7}, "shifts": [{"from": "the substrate's own line", "eV": {"r²SCAN": 0.7, "HSE06": 0.75, "PBEsol": 0.7}, "initial-state_part_in_r²SCAN_eV": 0.41, "final-state_part_in_r²SCAN_eV": 0.29}], "in_r²SCAN": {"bader_charge_without_and_with_the_hole_e": [1.69, 2.29], "range_of_the_like_atoms'_initial-state_shifts_from_this_one_eV": [0.0, 0.09], "correction_for_the_hole's_images_already_included_eV": 1.93}}, {"line": "O 1s", "atom": "O4", "which_is": "surface O bonded to H and 5 Mg", "atoms_like_it_with_itself": 1, "bond_lengths_ang": {"H": [0.98], "Mg": [2.1, 2.13, 2.24, 2.3, 2.34]}, "hydrogen_bonds": ["donated to O, 1.83 Å from the H", "donated to O, 2.24 Å from the H"], "height_over_the_clean_face's_outermost_heavy_atom_ang": 0.1, "binding_energy_eV": {"r²SCAN": 536.37, "HSE06": 536.23, "PBEsol": 536.37}, "shifts": [{"from": "the substrate's own line", "eV": {"r²SCAN": 2.5, "HSE06": 2.54, "PBEsol": 2.33}, "initial-state_part_in_r²SCAN_eV": 1.92, "final-state_part_in_r²SCAN_eV": 0.58}], "in_r²SCAN": {"bader_charge_without_and_with_the_hole_e": [-1.59, -0.97], "correction_for_the_hole's_images_already_included_eV": 1.95}}], "agreement_of_the_functionals": {"shifts_whose_sign_they_agree_on": 5, "shifts_whose_sign_they_disagree_on": 0, "their_mean_span": "0.13 eV, or 6% of the shifts' mean size"}, "clean_face's_top_atoms'_binding_energies_in_r²SCAN_eV": ["O bonded to 5 Mg, 0.0 Å deep: 533.71", "Mg bonded to 5 O, 0.0 Å deep: 53.87"], "structure": {"about": "In Å, with z along the outward normal. The atoms with lines are numbered, and the rest of the species and the slab's nearest atoms follow.", "cell_ang": [[11.866, 0.0, 0.0], [0.0, 11.866, 0.0], [0.0, 0.0, 18.0]], "atoms": ["O1 0.00 0.00 0.00", "C2 -1.14 -0.08 0.51", "Mg3 0.38 -0.05 -2.04", "O4 -1.17 1.65 -2.09", "O -2.23 0.22 -0.05", "H -1.20 -0.43 1.56", "H -1.33 1.36 -1.17", "O 1.81 -1.48 -2.20", "Mg 0.37 3.07 -2.22", "Mg -2.77 -0.07 -2.07", "O 1.78 1.53 -2.19", "Mg -2.75 3.07 -2.24", "O -1.20 -1.48 -2.23", "O 0.28 0.05 -4.27", "Mg -1.19 1.49 -4.33", "O -1.19 4.49 -2.18", "Mg 0.29 -2.94 -2.23", "Mg 3.27 0.03 -2.22", "O 0.28 2.99 -4.28", "O -2.66 2.99 -4.29", "O -4.15 1.53 -2.19", "Mg 1.77 -1.45 -4.29", "Mg -1.19 -1.44 -4.27", "Mg 1.77 1.50 -4.28", "O -2.67 0.04 -4.27", "O -4.19 -1.48 -2.19"]}, "run_times": ["the ground state of a slab in VASP, in PBEsol and then r²SCAN and then HSE06, with its answer to a field (101 atoms): 540 s on 16 vCPUs (AMD EPYC).", "a core hole of a slab in VASP, in PBEsol and then r²SCAN and then HSE06, 4 runs (101 atoms): 265 to 705 s each on 16 vCPUs (AMD EPYC)."]}